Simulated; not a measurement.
{"formula": "Sr2PbSnO6", "space_group": "P2_1/c", "property": "orbital make-up of the electronic states", "method": {"name": "r²SCAN, with Löwdin's projections of the states", "program": "our DFT code", "known_error": "In our tests on 61 crystals, our DFT code and VASP agreed within 0.05 eV on a centre and 1 point on a share nine times in ten, but another choice of orbitals often changes a share by 10 to 60% of itself, and typically moves a centre by 0.1 eV, or by 0.3 for an early metal's d and 0.7 for a metal's p."}, "notes": ["Our DFT code projects the states on free atoms' orbitals, made orthogonal by Löwdin's method, and our own script averages over energy, so counts and shares are approximate.", "A shell's centre is the mean energy of the middle 80% of its filled states, over all its element's atoms, and its marks are the means around their 10% and 90% points. Its count includes its share of the bonds, so a formally empty shell has one too.", "What a shell has below the lowest energy that is counted, as in the 2s bands of N, O and F, is left out, so its count can be short.", "Energies are from the valence-band top, and states are counted down to −12 eV, or −17 for Pb 6s and Sn 5s. A shell may have gaps between its marks, so its centre is a mean and needn't be a level. Weight in a distant band can pull a mark far out, and the centre too.", "The shares of the highest filled and the lowest empty state are means over any states that are degenerate with them. Those within 0.3 eV can differ, since a flatter band nearby can outweigh that state.", "The rest of the states lies in shells that aren't named, such as most elements' outer s, or in no orbital, as between the atoms. Most metals' empty p shells aren't projected on, so their neighbours' counts and shares take in part of that weight.", "The empty d shell of Sr is projected on for the shares, and not for the counts.", "The d shell of Sr is wide enough to take in part of the neighbours' states, so its weight in the filled states can be too high.", "These states are calculated without spin–orbit coupling, which would split Pb 6p and Sn 5p.", "The remaining notes are on the crystal's structure and ground state.", "The gap of an oxide of Zn, Cd, In or tetravalent Sn in r²SCAN is often half the real one."], "values": {"filled_shells": {"Pb 6s": {"electrons_per_atom": 0.9, "centre_eV": -6.93, "lower_mark_eV": -9.1, "upper_mark_eV": -4.0}, "Pb 6p": {"electrons_per_atom": 0.9, "centre_eV": -3.12, "lower_mark_eV": -5.0, "upper_mark_eV": -1.5}, "Sn 5s": {"electrons_per_atom": 0.6, "centre_eV": -6.02, "lower_mark_eV": -9.7, "upper_mark_eV": -3.7}, "Sn 5p": {"electrons_per_atom": 0.9, "centre_eV": -3.15, "lower_mark_eV": -4.9, "upper_mark_eV": -1.7}, "O 2p": {"electrons_per_atom": 5.1, "centre_eV": -1.42, "lower_mark_eV": -4.2, "upper_mark_eV": -0.3}}, "shares_within_0.3_eV_of_the_valence_band_top_percent": {"O 2p": 95, "Sr 4d": 2, "the rest": 3}, "shares_within_0.3_eV_of_the_conduction_band_bottom_percent": {"O 2p": 47, "Pb 6s": 21, "Sn 5s": 11, "Sr 4d": 1, "Sn 5p": 1, "the rest": 21}, "shares_of_the_highest_filled_state_percent": {"O 2p": 96, "Sr 4d": 2, "the rest": 2}, "shares_of_the_lowest_empty_state_percent": {"O 2p": 48, "Pb 6s": 18, "Sn 5s": 10, "the rest": 23}}, "structure": {"cell": {"a": 5.8, "b": 5.871, "c": 10.058, "beta": 125.13}, "sites": [["Sr", "4e", 0.2596, 0.0406, 0.7502], ["Pb", "2a", 0, 0, 0], ["Sn", "2d", 0.5, 0, 0.5], ["O", "4e", 0.173, 0.0255, 0.2566], ["O", "4e", 0.2576, 0.7031, 0.0433], ["O", "4e", 0.3443, 0.2155, 0.0451]], "relaxed_in": "r²SCAN", "starting_structure": "a calculated one from the Alexandria database"}, "ground_state": {"method": "r²SCAN", "program": "our DFT code", "energy_above_hull_meV_per_atom": 8, "magnetic_order": "none"}, "run_times": {"this_property": ["Our DFT code, r²SCAN single point with density of states, 2 runs (20 atoms, 75 k-points, 700-point k-mesh for the density of states): 46 to 52 s each on 16 vCPUs (Intel Xeon).", "Of these, the runs added for the analysis of the shells (methods run: r²SCAN) used 12 vCPU-minutes.", "Of these, the runs added for the analysis of the band edges (methods run: r²SCAN) used 14 vCPU-minutes.", "A calculation may also rest on runs that weren't added for it."]}}